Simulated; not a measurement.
{"formula": "Ru5PdAl6", "space_group": "Immm", "property": "relaxed structure and formation energy", "method": {"name": "r²SCAN", "program": "dft", "known_error": "On alloys and other crystals with few anions or none in our tests, it missed measured formation enthalpies by 0.05 eV per atom and volumes by 1.5% on average. Its competing phases and elements may have used any of our builds. Put on one zero, their energies agreed within 0.13 meV per atom in nine of ten, but about one magnetic run in fifty ended in another state."}, "notes": ["A learned potential took the relaxation's first steps, and DFT finished it. No distortion of lower symmetry was looked for, except any that an order of spins or orbitals brings, so the crystal may be unstable against one.", "The hull is built from a list of measured and predicted phases of these elements, in the same method. Most of those were relaxed by a learned potential and then loosely by DFT, which in a few left the potential's cell as it was.", "In our tests the cohesive energies of 22 transition metals missed by 0.4 eV per atom on average, and a compound carries its elements' errors in proportion.", "The states at the Fermi level are averaged over about 0.1 eV.", "A label such as Ru1 counts that element's sites, in the structure's order.", "The formation energy is relative to hcp Ru, fcc Pd (ferromagnetic in r²SCAN, unlike the real metal; the moments lower that metal by about 10 meV per Pd atom) and fcc Al.", "Our list of phases has no other structure of this formula, so none was compared."], "structure": {"cell": {"a": 4.225, "b": 5.99, "c": 12.655}, "sites": [["Ru", "2a", 0, 0, 0], ["Ru", "4i", 0, 0, 0.3392], ["Ru", "4j", 0.5, 0, 0.1682], ["Pd", "2d", 0.5, 0, 0.5], ["Al", "4h", 0, 0.2629, 0.5], ["Al", "8l", 0, 0.2434, 0.1706]], "relaxed_in": "r²SCAN", "before_relaxation": {"source": "a calculated one from the Alexandria database", "space_group": "Immm", "cell": {"a": 4.258, "b": 6.042, "c": 12.737}, "sites": [["Ru", "2a", 0, 0, 0], ["Ru", "4i", 0, 0, 0.3389], ["Ru", "4j", 0.5, 0, 0.168], ["Pd", "2d", 0.5, 0, 0.5], ["Al", "4h", 0, 0.2622, 0.5], ["Al", "8l", 0, 0.2437, 0.1705]]}}, "values": {"formation_energy_eV_per_atom": -0.795, "energy_above_hull_meV_per_atom": 2, "cohesive_energy_eV_per_atom": 5.56, "band_gap_eV": 0.0, "states_at_fermi_level_per_eV_per_atom": 0.61, "unenhanced_sommerfeld_coefficient_mJ_per_K2_per_mol_of_atoms": 1.43, "density_g_per_cm3": 8.02, "volume_Å3_per_atom": 13.34, "magnetic_order": "none", "dimensions_of_bonding": 3, "is_polar": false, "nearest_neighbours_Å": {"Ru–Al": 2.55, "Pd–Al": 2.63}, "neighbours": {"Ru1": "8 Al (4 at 2.55 and 4 at 2.61 Å), 2 Pd at 2.99 Å and 4 Ru at 3.00 Å", "Ru2": "8 Al (2 at 2.57, 2 at 2.58 and 4 at 2.62 Å), 2 Pd at 2.93 Å and 4 Ru (2 at 3.00 and 2 at 3.02 Å)", "Ru3": "8 Al (2 at 2.55, 2 at 2.56 and 4 at 2.57 Å) and 6 Ru (4 at 3.00 and 2 at 3.02 Å)", "Pd": "8 Al (4 at 2.63 and 4 at 2.65 Å) and 6 Ru (4 at 2.93 and 2 at 2.99 Å)", "Al1": "6 Ru (2 at 2.55, 2 at 2.56 and 2 at 2.57 Å), 2 Pd at 2.63 Å and 5 Al (1 at 2.84 and 4 at 3.02 Å)", "Al2": "7 Ru at 2.55 to 2.62 Å, 1 Pd at 2.65 Å and 6 Al (3 at 2.92, 2 at 3.02 and 1 at 3.07 Å)"}, "lowest_mixture_of_other_formulas": [{"formula": "RuAl", "space_group": "Pm-3m", "share_of_atoms": 0.5, "formation_energy_eV_per_atom": -0.712, "structure_is_from": "the Materials Project"}, {"formula": "Ru2PdAl3", "space_group": "Cmmm", "share_of_atoms": 0.5, "formation_energy_eV_per_atom": -0.881, "structure_is_by_analogy": true}], "energy_above_that_mixture_meV_per_atom": 2}, "notes_on_the_results": {"notes": ["The relaxed crystal is itself among the listed phases, one from Alexandria.", "No lower state came from starting with parallel or opposed spins."]}, "run_times": {"relaxation_and_ground_state": ["The learned potential PET-MAD, first guess at the structure, which DFT may not use (12 atoms): 14 s on 4 vCPUs (Intel Xeon).", "r²SCAN single point, 11 runs (12 atoms): from 11 s (192 k-points, light settings) to 26 s (192 k-points, spin-polarised, light settings) on 4 vCPUs (AMD EPYC), summing to 3.4 min.", "r²SCAN relaxation, 2 runs (12 atoms, 4 steps): 9 s (243 k-points) and 11 s (540 k-points) on 16 vCPUs (AMD EPYC).", "r²SCAN single point with band energies (12 atoms, 320 k-points, bands at 233 k-points): 15 s on 16 vCPUs (AMD EPYC).", "Together these used 24 vCPU-minutes."]}}